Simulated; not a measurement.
{"formula": "Ca4Ir8P7", "space_group": "P2_1/m", "property": "relaxed structure and formation energy", "method": {"name": "r²SCAN", "program": "our DFT code", "known_error": "On compounds other than oxides and halides in our tests, it missed measured formation enthalpies by 0.06 eV per atom and volumes by 1.6% on average. Its competing phases and elements may have used any of our builds. Put on one zero, their energies agreed within 0.13 meV per atom in nine of ten, but about one magnetic run in fifty ended in another state."}, "notes": ["A learned potential took the relaxation's first steps, and DFT finished it. No distortion of lower symmetry was looked for, except any that an order of spins or orbitals brings, so the crystal may be unstable against one.", "The values with spin–orbit coupling rest on a further run, with no atom moved. All the others leave it out. In our tests on six compounds, our DFT code and VASP differed by 0.01 eV per atom on average in the coupling's effect on the formation energy.", "The hull is built from a list of measured and predicted phases of these elements, in the same method. Most of those were relaxed by a learned potential and then loosely by DFT, which in a few left the potential's cell as it was.", "In our tests the cohesive energies of 22 transition metals missed by 0.4 eV per atom on average, and a compound carries its elements' errors in proportion.", "The states at the Fermi level are averaged over about 0.1 eV.", "A label such as Ca1 counts that element's sites, in the structure's order.", "The formation energy is relative to fcc Ca, fcc Ir and black P (measured enthalpies usually start from red P or else from white P, which lies higher).", "Our list of phases has no other structure of this formula, so none was compared."], "values": {"formation_energy_eV_per_atom": -1.003, "energy_above_hull_meV_per_atom": 0, "cohesive_energy_eV_per_atom": 5.69, "band_gap_eV": 0.0, "states_at_fermi_level_per_eV_per_atom": 0.4, "unenhanced_sommerfeld_coefficient_mJ_per_K2_per_mol_of_atoms": 0.95, "density_g_per_cm3": 9.94, "volume_Å3_per_atom": 16.84, "magnetic_order": "none", "formation_energy_with_spin_orbit_eV_per_atom": -0.987, "band_gap_with_spin_orbit_eV": 0.0, "states_at_fermi_level_with_spin_orbit_per_eV_per_atom": 0.39, "dimensions_of_bonding": 3, "is_polar": false, "nearest_neighbours_Å": {"Ir–P": 2.27, "Ca–P": 2.73}, "neighbours": {"Ca1": "6 P (2 at 3.00 and 4 at 3.02 Å) and 2 Ir at 3.01 Å [CaP₆ trigonal prism; 1 more P at 3.65 Å]", "Ca2": "7 P at 2.73 to 3.40 Å and 7 Ir at 3.08 to 3.39 Å [1 more P at 3.53 Å]", "Ca3": "6 P (2 at 2.96, 2 at 2.99 and 2 at 3.06 Å) and 9 Ir at 3.06 to 3.21 Å [CaP₆ trigonal prism; 1 more P at 3.70 Å]", "Ca4": "7 P at 2.87 to 3.25 Å and 7 Ir at 3.10 to 3.36 Å", "Ir1, Ir5 and Ir8": "4 P at 2.35 to 2.47 Å and 4 Ir at 2.77 to 2.82 Å [IrP₄ tetrahedron, angles 107 to 116°]", "Ir2": "3 P (1 at 2.27, 1 at 2.33 and 1 at 2.35 Å) [IrP₃ trigonal plane]", "Ir3, Ir4 and Ir7": "4 P at 2.29 to 2.44 Å and 2 Ir at 2.78 to 2.87 Å [IrP₄ tetrahedron, angles 102 to 119°]", "Ir6": "4 P (1 at 2.29, 2 at 2.31 and 1 at 2.42 Å) and 2 Ir at 2.79 Å [IrP₄ tetrahedron, angles 98 to 127°]", "P1, P2 and P5": "5 Ir at 2.30 to 2.47 Å and 4 Ca at 2.96 to 3.34 Å", "P3": "4 Ir (1 at 2.29, 2 at 2.31 and 1 at 2.45 Å) and 4 Ca (2 at 3.18 and 2 at 3.40 Å)", "P4": "4 Ir (1 at 2.27, 2 at 2.31 and 1 at 2.37 Å) and 4 Ca (2 at 2.99 and 2 at 3.25 Å)", "P6 and P7": "4 Ir at 2.29 to 2.35 Å and 3 Ca at 2.73 to 3.01 Å"}, "shortest_distances_of_other_pairs_Å": {"Ca–Ca": 3.94}, "lowest_mixture_of_other_formulas": [{"formula": "CaIr2P2", "space_group": "P3_221", "share_of_atoms": 0.789, "formation_energy_eV_per_atom": -1.026, "structure_is_from": "the Materials Project"}, {"formula": "CaIrP", "space_group": "P2_13", "share_of_atoms": 0.158, "formation_energy_eV_per_atom": -1.132, "structure_is_by_analogy": true}, {"formula": "Ir", "share_of_atoms": 0.053}], "energy_above_that_mixture_meV_per_atom": -14}, "measured": ["Measured at an unlisted temperature: a = 12.560 Å, b = 3.945 Å, c = 13.042 Å and β = 98.81° (Löhken and Mewis, Zeitschrift für anorganische und allgemeine Chemie 630, 2418, 2004; COD 1534676). The relaxed volume is 0.2% larger. In the measured cell, the relaxed fractional coordinates put every atom within 0.03 Å of its measured place.", "Measured: volume 16.81 Å³/atom (diffraction)."], "structure": {"cell": {"a": 12.552, "b": 3.948, "c": 13.075, "beta": 98.96}, "sites": [["Ca", "2e", 0.0146, 0.25, 0.2086], ["Ca", "2e", 0.6032, 0.25, 0.7083], ["Ca", "2e", 0.7141, 0.25, 0.0653], ["Ca", "2e", 0.7835, 0.25, 0.394], ["Ir", "2e", 0.0539, 0.25, 0.4516], ["Ir", "2e", 0.1628, 0.25, 0.7731], ["Ir", "2e", 0.2291, 0.25, 0.1045], ["Ir", "2e", 0.417, 0.25, 0.501], ["Ir", "2e", 0.4859, 0.25, 0.9249], ["Ir", "2e", 0.562, 0.25, 0.2264], ["Ir", "2e", 0.8389, 0.25, 0.6418], ["Ir", "2e", 0.9231, 0.25, 0.9726], ["P", "2e", 0.0284, 0.25, 0.6282], ["P", "2e", 0.1105, 0.25, 0.938], ["P", "2e", 0.2416, 0.25, 0.4206], ["P", "2e", 0.3444, 0.25, 0.7813], ["P", "2e", 0.4091, 0.25, 0.088], ["P", "2e", 0.5562, 0.25, 0.4007], ["P", "2e", 0.8098, 0.25, 0.8118]], "relaxed_in": "r²SCAN", "before_relaxation": {"source": "a measured one from the Crystallography Open Database", "space_group": "P2_1/m", "cell": {"a": 12.56, "b": 3.945, "c": 13.042, "beta": 98.81}, "sites": [["Ca", "2e", 0.0148, 0.25, 0.209], ["Ca", "2e", 0.6039, 0.25, 0.7071], ["Ca", "2e", 0.7141, 0.25, 0.0657], ["Ca", "2e", 0.7828, 0.25, 0.394], ["Ir", "2e", 0.054, 0.25, 0.4522], ["Ir", "2e", 0.1637, 0.25, 0.7729], ["Ir", "2e", 0.228, 0.25, 0.1041], ["Ir", "2e", 0.4172, 0.25, 0.501], ["Ir", "2e", 0.4862, 0.25, 0.9249], ["Ir", "2e", 0.5608, 0.25, 0.2255], ["Ir", "2e", 0.8396, 0.25, 0.6415], ["Ir", "2e", 0.9235, 0.25, 0.9722], ["P", "2e", 0.0292, 0.25, 0.6296], ["P", "2e", 0.1102, 0.25, 0.9364], ["P", "2e", 0.2428, 0.25, 0.4198], ["P", "2e", 0.3435, 0.25, 0.7796], ["P", "2e", 0.4074, 0.25, 0.0884], ["P", "2e", 0.5572, 0.25, 0.4], ["P", "2e", 0.8112, 0.25, 0.8118]]}}, "notes_on_the_results": {"notes": ["Through its 6 to 7 P, each Ca shares faces with 2 Ca and 0 to 1 Ir, edges with 2 to 3 Ca and 8 to 9 Ir, and corners with 6 to 8 Ca and 10 to 11 Ir. Through its 3 to 4 P, each Ir shares a face with 0 to 1 Ca, edges with 3 to 6 Ca and 0 to 4 Ir, and corners with 0 to 8 Ca and 7 to 11 Ir (Ir–P–Ir 106 to 144°).", "The relaxed crystal is itself among the listed phases, one from the Materials Project, and the Materials Project or the COD lists a sample in its space group.", "No lower state came from starting with parallel spins."]}, "run_times": {"relaxation_and_ground_state": ["The learned potential PET-MAD, first guess at the structure, which DFT may not use (38 atoms): 21 s on 4 vCPUs (AMD EPYC).", "Our DFT code, r²SCAN single point, 5 runs (38 atoms): from 18 s (60 k-points, light settings) to 56 s (144 k-points) on 16 vCPUs (AMD EPYC), summing to 2.8 min.", "Our DFT code, r²SCAN relaxation (38 atoms, 60 k-points, 6 steps): 59 s on 16 vCPUs (AMD EPYC).", "Our DFT code, r²SCAN single point with band energies (38 atoms, 72 k-points, bands at 132 k-points): 2.0 min on 16 vCPUs (AMD EPYC).", "Our DFT code, r²SCAN single point with density of states (38 atoms, 36 k-points, 288-point k-mesh for the density of states): 62 s on 16 vCPUs (AMD EPYC).", "Our DFT code, r²SCAN+SOC single point with density of states (38 atoms, 36 k-points, 288-point k-mesh for the density of states): 3.9 min on 16 vCPUs (AMD EPYC).", "Together these used 2.9 vCPU-hours."]}}